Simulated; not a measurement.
{"formula": "ZrPtSi2", "space_group": "Cmcm", "property": "relaxed structure and formation energy", "method": {"name": "r²SCAN", "program": "dft", "known_error": "On alloys and other crystals with few anions or none in our tests, it missed measured formation enthalpies by 0.05 eV per atom and volumes by 1.5% on average. Its competing phases and elements may have used any of our builds. Put on one zero, their energies agreed within 0.13 meV per atom in nine of ten, but about one magnetic run in fifty ended in another state."}, "notes": ["A learned potential took the relaxation's first steps, and DFT finished it. No distortion of lower symmetry was looked for, except any that an order of spins or orbitals brings, so the crystal may be unstable against one.", "The values with spin–orbit coupling rest on a further run, with no atom moved. All the others leave it out.", "The hull is built from a list of measured and predicted phases of these elements, in the same method. Most of those were relaxed by a learned potential and then loosely by DFT, which in a few left the potential's cell as it was.", "In our tests the cohesive energies of 22 transition metals missed by 0.4 eV per atom on average, and a compound carries its elements' errors in proportion.", "The states at the Fermi level are averaged over about 0.1 eV.", "A label such as Si1 counts that element's sites, in the structure's order.", "The formation energy is relative to ω-Zr (lower in r²SCAN than its usual form), fcc Pt and diamond Si.", "Our list of phases has no other structure of this formula, so none was compared."], "structure": {"cell": {"a": 3.758, "b": 17.844, "c": 3.918}, "sites": [["Zr", "4c", 0, 0.0812, 0.25], ["Pt", "4c", 0, 0.3322, 0.25], ["Si", "4c", 0, 0.464, 0.25], ["Si", "4c", 0, 0.7473, 0.25]], "relaxed_in": "r²SCAN", "before_relaxation": {"source": "a calculated one from the Alexandria database", "space_group": "Cmcm", "cell": {"a": 3.766, "b": 17.943, "c": 3.945}, "sites": [["Zr", "4c", 0, 0.0815, 0.25], ["Pt", "4c", 0, 0.3325, 0.25], ["Si", "4c", 0, 0.4645, 0.25], ["Si", "4c", 0, 0.747, 0.25]]}}, "values": {"formation_energy_eV_per_atom": -0.885, "energy_above_hull_meV_per_atom": 42, "cohesive_energy_eV_per_atom": 6.06, "band_gap_eV": 0.0, "states_at_fermi_level_per_eV_per_atom": 0.16, "unenhanced_sommerfeld_coefficient_mJ_per_K2_per_mol_of_atoms": 0.37, "density_g_per_cm3": 8.66, "volume_Å3_per_atom": 16.42, "magnetic_order": "none", "formation_energy_with_spin_orbit_eV_per_atom": -0.882, "band_gap_with_spin_orbit_eV": 0.0, "states_at_fermi_level_with_spin_orbit_per_eV_per_atom": 0.15, "dimensions_of_bonding": 3, "is_polar": false, "nearest_neighbours_Å": {"Si–Si": 2.34, "Pt–Si": 2.35, "Zr–Si": 2.81}, "neighbours": {"Zr": "10 Si (6 at 2.81 to 2.83 and 4 at 3.51 to 3.63 Å), 4 Pt at 3.12 Å and 4 Zr (2 at 3.50 and 2 at 3.76 Å)", "Pt": "5 Si (1 at 2.35, 2 at 2.41 and 2 at 2.42 Å) and 4 Zr at 3.12 Å", "Si1": "2 Si at 2.34 Å, 1 Pt at 2.35 Å and 6 Zr (2 at 2.81 and 4 at 2.83 Å)", "Si2": "4 Pt (2 at 2.41 and 2 at 2.42 Å), 4 Si at 2.72 Å and 2 Zr at 3.51 Å"}, "shortest_distances_of_other_pairs_Å": {"Pt–Pt": 3.76}, "lowest_mixture_of_other_formulas": [{"formula": "ZrPtSi", "space_group": "Pnma", "share_of_atoms": 0.75, "formation_energy_eV_per_atom": -1.236, "structure_is_from": "the Materials Project"}, {"formula": "Si", "share_of_atoms": 0.25}], "energy_above_that_mixture_meV_per_atom": 42}, "notes_on_the_results": {"notes": ["No lower state came from starting with parallel spins.", "Its electrons could fill whole bands, but these overlap the next by at least 1.48 eV."]}, "run_times": {"relaxation_and_ground_state": ["The learned potential PET-MAD, first guess at the structure, which DFT may not use (8 atoms): 14 s on 4 vCPUs (AMD EPYC).", "r²SCAN single point, 5 runs (8 atoms): from 7 s (240 k-points, light settings) to 21 s (720 k-points) on 4 vCPUs, summing to 64 s.", "r²SCAN relaxation, 2 runs (8 atoms, 5 steps): 8 s (320 k-points) and 14 s (720 k-points) on 16 vCPUs (AMD EPYC).", "r²SCAN single point with band energies (8 atoms, 384 k-points, bands at 292 k-points): 8 s on 16 vCPUs (AMD EPYC).", "r²SCAN single point with density of states (8 atoms, 216 k-points, 1,728-point k-mesh for the density of states): 8 s on 16 vCPUs (AMD EPYC).", "r²SCAN+SOC single point with density of states (8 atoms, 216 k-points, 1,728-point k-mesh for the density of states): 23 s on 16 vCPUs (AMD EPYC).", "Together these used 21 vCPU-minutes."]}}